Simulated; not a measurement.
{"formula": "La2IrSi2", "space_group": "C2/m", "property": "Mössbauer parameters", "of": {"nucleus": "193Ir"}, "method": {"name": "r²SCAN", "program": "dft", "known_error": "These runs use's own PAW data, which differ from the ground state's."}, "notes": ["Spin–orbit coupling is left out, which can move the gradients at and beside Ir. In our tests it moved some heavy elements' by next to nothing, and Bi's in Bi₂Se₃ by over half."], "values": {"sites": {"Ir": {"isomer_shift_mm_per_s": 1.08, "quadrupole_splitting_mm_per_s": 6.75, "Vzz_1e21_V_per_m2": 43.8, "asymmetry": 0.06, "Vzz_axis": "at 87° to its shortest bond (to Si)"}}}, "structure": {"cell": {"a": 11.287, "b": 4.248, "c": 11.026, "beta": 117.75}, "sites": [["La", "4i", 0.1079, 0, 0.3994], ["La", "4i", 0.2881, 0, 0.8581], ["Ir", "4i", 0.4541, 0, 0.1928], ["Si", "4i", 0.0353, 0, 0.9128], ["Si", "4i", 0.3994, 0, 0.3855]], "relaxed_in": "r²SCAN", "starting_structure": "a calculated one from the Alexandria database"}, "ground_state": {"method": "r²SCAN", "program": "dft", "energy_above_hull_meV_per_atom": 48, "magnetic_order": "none"}, "notes_on_the_results": {"notes": ["The parameters are for atoms at rest. Velocities are for the γ ray of 73 keV. The splitting has the sign of eQVzz, for the ground level's tabulated quadrupole moment Q of +751 mb (Stone, IAEA, INDC(NDS)-0833, 2021).", "By Löwdin's projections in the DFT code, Ir's d orbitals hold 8.07 electrons, and dxy + dx²−y² − (dxz + dyz)/2 − dz² is −0.14, with z along the axis of Vzz. These counts move charge from anions to cations, so they compare only between sites with like neighbours, and to about 0.03 electron. A positive imbalance makes Vzz more positive, but uneven p orbitals, which aren't counted, often outweigh it.", "The isomer shift is against Ir metal, from the density at the nucleus by a straight line that is fitted to the measured shifts of 7 sites. So few sites make the known error itself unsure, and five of them are complex ions, which we calculated in salts of our own choice."]}, "run_times": {"this_property": ["r²SCAN single point with electric field gradients (10 atoms, 1,800 k-points): 40 s on 16 vCPUs (AMD EPYC).", "r²SCAN single point with electric field gradients on a coarser k-mesh as a check (10 atoms, 960 k-points): 2.0 min on 4 vCPUs (Intel Xeon).", "r²SCAN single point (10 atoms, 450 k-points): 16 s on 16 vCPUs (AMD EPYC).", "Together these used 23 vCPU-minutes."]}}